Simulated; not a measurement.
{"material": "amorphous Mg₀.₉Ta₀.₁O₀.₇N₀.₃ on InGaAs₂", "family": "amorphous insulators on silicon, germanium and other cubic channels", "design": {"channel": "InGaAs2", "host": "Mg", "guest": "Ta", "share": 0.1, "nitrogen": 0.3}, "what": "one periodic stack of amorphous Mg₀.₉Ta₀.₁O₀.₇N₀.₃ and InGaAs₂(001), with two interfaces", "formula": "Ga24In24Mg82Ta9As40N31O70", "method": "A stack is periodic, with two abrupt interfaces on InGaAs₂(001), and has no native oxide, interlayer, hydrogen or fixed charge. Both of the channel's faces end in Ga and In. The insulator has just enough extra anions to take the electrons of the faces' cut bonds. The channel is an unstrained, ordered cell of eight atoms, and not a random alloy. The insulator was melted and quenched between the faces by the learned potential PET-MAD, with every mass set to 25 u, under restraints that keep the channel whole, its back bonds free of anions, the anions apart and the film unpolarised. Then r²SCAN relaxed it for up to about eight steps at one k-point, with the channel's inner planes held, and lined up the two sides by the potentials at their atoms. The insulator's edges are medians over 6 cells of the glass alone, which PET-MAD quenched and r²SCAN relaxed. They are from PBE0 with 1/ε∞ of exact exchange, in one snapshot of PET-MAD's zero-point and 300 K vibrations. The channel's edges are HSE06's at r²SCAN's lattice, with the valence edge raised as spin–orbit coupling raises r²SCAN's. The code is our DFT code, but for the channel's lattice and spin–orbit shift and the glass's ε∞, which are VASP's.", "check_against_measurements": {"summary": "This method failed its check, against internal photoemission from one group on 12 channels and photoemission from seven groups on silicon. Between channels, a change in the insulator's conduction edge over the channel's valence edge was 0.68 eV off (root mean square), where 0.5 was allowed and predicting no change gives 0.70. A change of insulator was 0.69 eV off for electrons, against 0.64, and 0.87 for holes, against 0.92. Without silica, both were about twice as far off as predicting no change. Against internal photoemission, the conduction edges of insulators other than silica lay 0.5 eV too low on silicon, on average, and 0.5 eV too high on germanium. Barriers for holes were 0.7 eV too high on average, and Al₂O₃'s and HfO₂'s on silicon 0.9 to 2.3 eV too high. Nine of the alloy channels weren't compared, SiGe among them. The channel's gap, which the barrier for electrons subtracts, is unchecked, as are the density, the permittivity and the bonds.", "properties": {}}, "caveats": ["The potential feels no long-range field, and it sets where the ions near the interface end up, and so the interface's dipole. Melting eight pairs again in r²SCAN moved their mean barriers by up to 0.7 eV, and the standard errors leave that out.", "A stack has a gap if r²SCAN gives it over 0.3 eV at its one k-point. The others are averaged in, and the mean is unsound if they are the majority.", "By our own rule, a cell is partly crystallised if its cations' strongest Bragg peak is over half a perfect crystal's. Glassy ones have 0.15 to 0.4 of it, and some lie between.", "The hybrid's gaps of these glasses can miss those of real films by about 2 eV either way. Silica's is 9.9 eV against a measured 8.9 (Afanas'ev and Stesmans, 2000)."], "this_stack": {"electron_barrier_ev": 1.799, "hole_barrier_ev": 1.819, "r2scan_gap_at_one_k_point_ev": 0.958}, "mean_of_all_stacks": {"electron_barrier_ev": 1.885, "hole_barrier_ev": 1.733, "percent_with_a_gap": 90.0}, "partly_crystallised": false, "strongest_bragg_peak_of_the_cations": 0.137, "mean_atom_of_the_channel_faces": {"bonds_to_insulator_anions": 2.062, "bonds_to_insulator_cations": 0.5, "bonds_along_the_face": 0.0, "share_with_under_four_bonds": 0.0}, "largest_force_left_ev_angstrom": 0.271, "quench_ps": 14.1, "structure_from_learned_potential": {"lattice_angstrom": [[11.782, 0.0, 0.0], [0.0, 11.782, 0.0], [0.0, 0.0, 34.492]], "sites_fractional": [["Ga", 0.0136, 0.9921, 0.4197], ["In", 0.2061, 0.2256, 0.4243], ["Ga", 0.0086, 0.5436, 0.4287], ["In", 0.2463, 0.7495, 0.4434], ["Ga", 0.4935, 0.0427, 0.4332], ["In", 0.7238, 0.2128, 0.4299], ["Ga", 0.5013, 0.5155, 0.4199], ["In", 0.7765, 0.7851, 0.4346], ["As", 0.1074, 0.3893, 0.3868], ["As", 0.3774, 0.1375, 0.3826], ["As", 0.129, 0.8596, 0.3837], ["As", 0.3723, 0.6413, 0.3863], ["As", 0.6189, 0.3704, 0.3848], ["As", 0.8829, 0.1241, 0.3841], ["As", 0.6136, 0.8908, 0.3927], ["As", 0.881, 0.6432, 0.3852], ["Ga", 0.9981, 0.2549, 0.3422], ["In", 0.2511, 0.9988, 0.3415], ["Ga", 0.0043, 0.7519, 0.3406], ["In", 0.2516, 0.5021, 0.3424], ["Ga", 0.5016, 0.2524, 0.3407], ["In", 0.746, 0.9972, 0.3423], ["Ga", 0.5022, 0.7574, 0.3448], ["In", 0.7513, 0.502, 0.3429], ["As", 0.1151, 0.125, 0.2989], ["As", 0.385, 0.375, 0.2989], ["As", 0.1151, 0.625, 0.2989], ["As", 0.385, 0.875, 0.2989], ["As", 0.6151, 0.125, 0.2989], ["As", 0.885, 0.375, 0.2989], ["As", 0.6151, 0.625, 0.2989], ["As", 0.885, 0.875, 0.2989], ["Ga", 0.0, 0.0, 0.2562], ["In", 0.25, 0.25, 0.2562], ["Ga", 0.0, 0.5, 0.2562], ["In", 0.25, 0.75, 0.2562], ["Ga", 0.5, 0.0, 0.2562], ["In", 0.75, 0.25, 0.2562], ["Ga", 0.5, 0.5, 0.2562], ["In", 0.75, 0.75, 0.2562], ["As", 0.1151, 0.375, 0.2135], ["As", 0.385, 0.125, 0.2135], ["As", 0.1151, 0.875, 0.2135], ["As", 0.385, 0.625, 0.2135], ["As", 0.6151, 0.375, 0.2135], ["As", 0.885, 0.125, 0.2135], ["As", 0.6151, 0.875, 0.2135], ["As", 0.885, 0.625, 0.2135], ["Ga", 0.0, 0.25, 0.1708], ["In", 0.25, 0.0, 0.1708], ["Ga", 0.0, 0.75, 0.1708], ["In", 0.25, 0.5, 0.1708], ["Ga", 0.5, 0.25, 0.1708], ["In", 0.75, 0.0, 0.1708], ["Ga", 0.5, 0.75, 0.1708], ["In", 0.75, 0.5, 0.1708], ["As", 0.1151, 0.125, 0.1281], ["As", 0.385, 0.375, 0.1281], ["As", 0.1151, 0.625, 0.1281], ["As", 0.385, 0.875, 0.1281], ["As", 0.6151, 0.125, 0.1281], ["As", 0.885, 0.375, 0.1281], ["As", 0.6151, 0.625, 0.1281], ["As", 0.885, 0.875, 0.1281], ["Ga", 0.0093, 0.9899, 0.09], ["In", 0.2488, 0.2556, 0.086], ["Ga", 0.9993, 0.5071, 0.083], ["In", 0.2557, 0.7463, 0.0846], ["Ga", 0.5054, 0.9968, 0.0849], ["In", 0.751, 0.2482, 0.0855], ["Ga", 0.5044, 0.4952, 0.0859], ["In", 0.7588, 0.742, 0.0816], ["As", 0.1333, 0.3996, 0.0423], ["As", 0.3869, 0.1302, 0.0451], ["As", 0.1242, 0.8837, 0.0427], ["As", 0.4011, 0.626, 0.0418], ["As", 0.616, 0.3705, 0.0412], ["As", 0.8993, 0.1156, 0.0519], ["As", 0.6291, 0.8821, 0.0395], ["As", 0.894, 0.6209, 0.0323], ["Ga", 0.0235, 0.2432, 0.0169], ["In", 0.2361, 0.0392, 0.0014], ["Ga", 0.0046, 0.7973, 0.9926], ["In", 0.2831, 0.5033, 0.9926], ["Ga", 0.4684, 0.2703, 0.0007], ["In", 0.7968, 0.9888, 0.0024], ["Ga", 0.5468, 0.7258, 0.001], ["In", 0.7424, 0.4825, 0.9918], ["O", 0.4447, 0.733, 0.8809], ["O", 0.8128, 0.5841, 0.9006], ["Mg", 0.6383, 0.4677, 0.8067], ["Mg", 0.1221, 0.2352, 0.932], ["O", 0.7497, 0.4028, 0.8466], ["O", 0.8283, 0.2029, 0.4827], ["O", 0.7642, 0.6418, 0.6619], ["N", 0.6262, 0.4243, 0.6335], ["Mg", 0.8446, 0.5541, 0.5366], ["Mg", 0.3704, 0.1242, 0.654], ["Mg", 0.6233, 0.1513, 0.9218], ["O", 0.2952, 0.521, 0.8371], ["N", 0.7335, 0.3791, 0.9396], ["Mg", 0.2901, 0.5955, 0.7834], ["Mg", 0.4458, 0.6198, 0.837], ["O", 0.5742, 0.335, 0.555], ["Mg", 0.0883, 0.5558, 0.5059], ["Mg", 0.8817, 0.156, 0.5662], ["Mg", 0.2099, 0.2596, 0.6251], ["Mg", 0.5898, 0.5884, 0.6576], ["Mg", 0.8855, 0.2243, 0.6388], ["Mg", 0.0928, 0.2948, 0.7947], ["O", 0.0587, 0.2621, 0.517], ["N", 0.9384, 0.1101, 0.6806], ["Ta", 0.7674, 0.6867, 0.8627], ["O", 0.389, 0.2693, 0.6298], ["O", 0.7656, 0.1086, 0.9593], ["Mg", 0.0317, 0.008, 0.7185], ["Mg", 0.0642, 0.8338, 0.6527], ["Mg", 0.6678, 0.272, 0.599], ["Ta", 0.8409, 0.2579, 0.9394], ["Mg", 0.815, 0.7117, 0.6126], ["Mg", 0.7308, 0.5772, 0.7323], ["Mg", 0.5445, 0.9911, 0.5924], ["Mg", 0.2021, 0.0747, 0.7891], ["Mg", 0.5591, 0.9862, 0.687], ["O", 0.464, 0.8791, 0.7185], ["O", 0.4982, 0.11, 0.5592], ["O", 0.0888, 0.6598, 0.4592], ["Mg", 0.2897, 0.4445, 0.7123], ["N", 0.7867, 0.7011, 0.4946], ["N", 0.6248, 0.135, 0.7215], ["Mg", 0.0296, 0.2383, 0.7023], ["O", 0.6576, 0.9315, 0.5033], ["N", 0.8983, 0.7255, 0.8328], ["Mg", 0.2357, 0.1313, 0.8719], ["Mg", 0.9197, 0.6869, 0.6891], ["Mg", 0.6653, 0.053, 0.7747], ["Ta", 0.476, 0.1132, 0.8308], ["Mg", 0.4477, 0.7209, 0.5841], ["Mg", 0.2132, 0.3285, 0.5111], ["Mg", 0.9959, 0.1308, 0.4899], ["Ta", 0.2559, 0.041, 0.4851], ["O", 0.9757, 0.7002, 0.6331], ["Mg", 0.2789, 0.6846, 0.634], ["Mg", 0.8026, 0.0, 0.4933], ["Mg", 0.3515, 0.3777, 0.8028], ["N", 0.0891, 0.1553, 0.75], ["Mg", 0.0559, 0.0764, 0.6334], ["Mg", 0.7739, 0.9888, 0.9106], ["Mg", 0.4925, 0.5205, 0.7387], ["N", 0.162, 0.3471, 0.6804], ["O", 0.4918, 0.4709, 0.8994], ["N", 0.2992, 0.2093, 0.4799], ["O", 0.5232, 0.9844, 0.7987], ["N", 0.5556, 0.6474, 0.5208], ["Mg", 0.1359, 0.6824, 0.9073], ["Mg", 0.426, 0.8734, 0.7739], ["Mg", 0.7853, 0.4922, 0.6318], ["Mg", 0.4315, 0.7243, 0.6967], ["Mg", 0.494, 0.3544, 0.6599], ["Mg", 0.6976, 0.3025, 0.5186], ["O", 0.9265, 0.0295, 0.5303], ["O", 0.1259, 0.1704, 0.9844], ["O", 0.2136, 0.0304, 0.5372], ["Mg", 0.9479, 0.0924, 0.7846], ["O", 0.2645, 0.9333, 0.766], ["Mg", 0.6875, 0.8059, 0.5412], ["O", 0.9877, 0.9379, 0.6179], ["Mg", 0.8552, 0.3833, 0.7985], ["N", 0.5778, 0.1641, 0.4625], ["N", 0.0301, 0.2132, 0.6006], ["O", 0.1127, 0.7983, 0.95], ["O", 0.456, 0.9898, 0.6408], ["O", 0.9005, 0.2213, 0.817], ["O", 0.8195, 0.7177, 0.7348], ["Mg", 0.6937, 0.77, 0.6991], ["Mg", 0.2065, 0.4534, 0.8772], ["Mg", 0.9287, 0.4537, 0.8876], ["Mg", 0.044, 0.9461, 0.9255], ["N", 0.3386, 0.7157, 0.4969], ["Mg", 0.336, 0.8439, 0.8572], ["Ta", 0.3995, 0.5698, 0.5098], ["O", 0.2672, 0.6175, 0.9405], ["Mg", 0.2988, 0.9212, 0.6249], ["O", 0.4774, 0.4979, 0.7947], ["Mg", 0.7835, 0.0571, 0.7038], ["Ta", 0.6674, 0.5954, 0.4847], ["Mg", 0.1871, 0.815, 0.7953], ["O", 0.2238, 0.0796, 0.6322], ["Mg", 0.2355, 0.237, 0.7313], ["O", 0.4495, 0.6716, 0.6397], ["Mg", 0.9026, 0.8439, 0.7569], ["O", 0.824, 0.0012, 0.7578], ["O", 0.634, 0.1614, 0.8166], ["O", 0.6254, 0.6148, 0.4326], ["Mg", 0.2181, 0.8221, 0.5361], ["O", 0.4632, 0.755, 0.9566], ["O", 0.9092, 0.9107, 0.4562], ["Ta", 0.4205, 0.325, 0.9168], ["O", 0.2584, 0.2983, 0.5672], ["O", 0.3135, 0.9573, 0.9558], ["Mg", 0.9165, 0.3432, 0.5007], ["Mg", 0.9525, 0.8934, 0.565], ["N", 0.2682, 0.3033, 0.9003], ["N", 0.3819, 0.198, 0.7964], ["Mg", 0.4801, 0.8276, 0.5053], ["O", 0.6427, 0.6173, 0.8395], ["O", 0.9985, 0.5216, 0.5535], ["Mg", 0.1397, 0.1686, 0.5588], ["Ta", 0.9963, 0.8607, 0.8439], ["O", 0.13, 0.1698, 0.8311], ["N", 0.2366, 0.8177, 0.6727], ["Mg", 0.8108, 0.9724, 0.6265], ["N", 0.4551, 0.4651, 0.4701], ["Mg", 0.4644, 0.1878, 0.7402], ["O", 0.7156, 0.9219, 0.6751], ["N", 0.1422, 0.8024, 0.8595], ["Mg", 0.2917, 0.7938, 0.9584], ["Mg", 0.7516, 0.2325, 0.8443], ["O", 0.4822, 0.1898, 0.9514], ["Mg", 0.6765, 0.2978, 0.729], ["O", 0.721, 0.8002, 0.8985], ["Mg", 0.7852, 0.736, 0.9505], ["N", 0.2182, 0.3942, 0.7636], ["O", 0.6652, 0.6478, 0.975], ["O", 0.3237, 0.6065, 0.7247], ["N", 0.7605, 0.1321, 0.6092], ["N", 0.371, 0.0212, 0.8653], ["Mg", 0.9785, 0.37, 0.5809], ["O", 0.5319, 0.8478, 0.5629], ["N", 0.1148, 0.0839, 0.4498], ["O", 0.4486, 0.3691, 0.7144], ["O", 0.0026, 0.4547, 0.8025], ["O", 0.7403, 0.4574, 0.5004], ["Mg", 0.085, 0.5072, 0.7558], ["O", 0.1335, 0.6626, 0.7767], ["O", 0.2404, 0.4939, 0.5199], ["O", 0.4165, 0.5439, 0.5675], ["N", 0.9353, 0.4096, 0.6418], ["O", 0.3416, 0.1205, 0.7096], ["O", 0.2882, 0.7903, 0.5875], ["O", 0.8357, 0.32, 0.5534], ["Mg", 0.02, 0.803, 0.4851], ["O", 0.3557, 0.7491, 0.8063], ["N", 0.7331, 0.4272, 0.7595], ["Mg", 0.0483, 0.6059, 0.8264], ["Mg", 0.4275, 0.617, 0.9221], ["O", 0.0533, 0.5782, 0.7036], ["N", 0.393, 0.381, 0.9707], ["N", 0.4091, 0.9752, 0.4762], ["O", 0.0676, 0.5486, 0.8811], ["N", 0.1729, 0.5437, 0.6197], ["O", 0.0127, 0.8368, 0.7095], ["Mg", 0.0567, 0.6462, 0.5865], ["O", 0.1074, 0.0881, 0.9061], ["Mg", 0.6641, 0.4551, 0.8933], ["O", 0.0536, 0.7685, 0.5427], ["Mg", 0.4513, 0.2875, 0.4671], ["O", 0.1742, 0.8806, 0.4816], ["Mg", 0.1649, 0.7158, 0.7167], ["O", 0.7502, 0.5824, 0.5821], ["Mg", 0.591, 0.4939, 0.5747], ["Mg", 0.5509, 0.8285, 0.9112], ["Mg", 0.3097, 0.948, 0.7104], ["O", 0.5912, 0.9868, 0.9168], ["N", 0.5804, 0.6417, 0.7135], ["Mg", 0.9939, 0.1645, 0.867], ["O", 0.9031, 0.296, 0.9885], ["Mg", 0.5436, 0.0566, 0.5095], ["O", 0.795, 0.849, 0.5831], ["O", 0.9258, 0.9602, 0.8811], ["Mg", 0.2685, 0.4674, 0.5773], ["N", 0.0252, 0.9273, 0.7957], ["O", 0.9801, 0.4689, 0.4737], ["Mg", 0.4278, 0.2505, 0.5723], ["O", 0.7735, 0.16, 0.893], ["N", 0.9715, 0.2984, 0.9075], ["N", 0.8868, 0.8733, 0.9646], ["Ta", 0.0761, 0.4742, 0.659], ["Mg", 0.4261, 0.0355, 0.9235], ["O", 0.5114, 0.2249, 0.8803]]}, "structure_after_r2scan": {"lattice_angstrom": [[11.782, 0.0, 0.0], [0.0, 11.782, 0.0], [0.0, 0.0, 34.492]], "sites_fractional": [["Ga", 0.009, 0.9889, 0.417], ["In", 0.2028, 0.2231, 0.4233], ["Ga", 0.9987, 0.5426, 0.4273], ["In", 0.2329, 0.7484, 0.4426], ["Ga", 0.4865, 0.0381, 0.4309], ["In", 0.716, 0.2072, 0.4291], ["Ga", 0.4952, 0.5116, 0.4182], ["In", 0.7687, 0.7921, 0.4341], ["As", 0.1041, 0.389, 0.3863], ["As", 0.3726, 0.1367, 0.3809], ["As", 0.1239, 0.8551, 0.3822], ["As", 0.3698, 0.6428, 0.3855], ["As", 0.6153, 0.367, 0.3843], ["As", 0.8806, 0.1263, 0.3833], ["As", 0.6079, 0.8899, 0.3912], ["As", 0.8731, 0.6462, 0.3844], ["Ga", 0.9977, 0.2549, 0.342], ["In", 0.2481, 0.9955, 0.3414], ["Ga", 0.9997, 0.7475, 0.34], ["In", 0.2511, 0.5017, 0.3429], ["Ga", 0.4997, 0.2504, 0.3403], ["In", 0.7452, 0.9965, 0.3424], ["Ga", 0.5005, 0.755, 0.3443], ["In", 0.7491, 0.5007, 0.3435], ["As", 0.1151, 0.125, 0.2989], ["As", 0.385, 0.375, 0.2989], ["As", 0.1151, 0.625, 0.2989], ["As", 0.385, 0.875, 0.2989], ["As", 0.6151, 0.125, 0.2989], ["As", 0.885, 0.375, 0.2989], ["As", 0.6151, 0.625, 0.2989], ["As", 0.885, 0.875, 0.2989], ["Ga", 0.0, 0.0, 0.2562], ["In", 0.25, 0.25, 0.2562], ["Ga", 0.0, 0.5, 0.2562], ["In", 0.25, 0.75, 0.2562], ["Ga", 0.5, 0.0, 0.2562], ["In", 0.75, 0.25, 0.2562], ["Ga", 0.5, 0.5, 0.2562], ["In", 0.75, 0.75, 0.2562], ["As", 0.1151, 0.375, 0.2135], ["As", 0.385, 0.125, 0.2135], ["As", 0.1151, 0.875, 0.2135], ["As", 0.385, 0.625, 0.2135], ["As", 0.6151, 0.375, 0.2135], ["As", 0.885, 0.125, 0.2135], ["As", 0.6151, 0.875, 0.2135], ["As", 0.885, 0.625, 0.2135], ["Ga", 0.0, 0.25, 0.1708], ["In", 0.25, 0.0, 0.1708], ["Ga", 0.0, 0.75, 0.1708], ["In", 0.25, 0.5, 0.1708], ["Ga", 0.5, 0.25, 0.1708], ["In", 0.75, 0.0, 0.1708], ["Ga", 0.5, 0.75, 0.1708], ["In", 0.75, 0.5, 0.1708], ["As", 0.1151, 0.125, 0.1281], ["As", 0.385, 0.375, 0.1281], ["As", 0.1151, 0.625, 0.1281], ["As", 0.385, 0.875, 0.1281], ["As", 0.6151, 0.125, 0.1281], ["As", 0.885, 0.375, 0.1281], ["As", 0.6151, 0.625, 0.1281], ["As", 0.885, 0.875, 0.1281], ["Ga", 0.0094, 0.9893, 0.0899], ["In", 0.2488, 0.255, 0.0863], ["Ga", 0.998, 0.5071, 0.0829], ["In", 0.2528, 0.7478, 0.0845], ["Ga", 0.5041, 0.9961, 0.0854], ["In", 0.7484, 0.2507, 0.0857], ["Ga", 0.5024, 0.4946, 0.0854], ["In", 0.7559, 0.743, 0.0812], ["As", 0.1268, 0.393, 0.0423], ["As", 0.3826, 0.1248, 0.0457], ["As", 0.1175, 0.8795, 0.0416], ["As", 0.3878, 0.6181, 0.0413], ["As", 0.6094, 0.3665, 0.0411], ["As", 0.8938, 0.1127, 0.0532], ["As", 0.619, 0.8762, 0.039], ["As", 0.8892, 0.6186, 0.0311], ["Ga", 0.0159, 0.2372, 0.017], ["In", 0.229, 0.0367, 0.002], ["Ga", 0.9935, 0.7889, 0.9925], ["In", 0.2706, 0.4906, 0.9911], ["Ga", 0.4615, 0.2635, 0.0012], ["In", 0.7903, 0.9845, 0.0046], ["Ga", 0.5301, 0.7165, 0.0016], ["In", 0.7315, 0.4787, 0.9912], ["O", 0.4259, 0.7292, 0.8815], ["O", 0.7914, 0.5542, 0.8941], ["Mg", 0.6012, 0.4596, 0.8053], ["Mg", 0.1145, 0.2266, 0.9313], ["O", 0.7037, 0.3807, 0.8422], ["O", 0.8229, 0.187, 0.4811], ["O", 0.7425, 0.6442, 0.6584], ["N", 0.6031, 0.4235, 0.6328], ["Mg", 0.8294, 0.5085, 0.5388], ["Mg", 0.3473, 0.1217, 0.6575], ["Mg", 0.6149, 0.1418, 0.9254], ["O", 0.2794, 0.5192, 0.8397], ["N", 0.7196, 0.3689, 0.9404], ["Mg", 0.2713, 0.5861, 0.7851], ["Mg", 0.4282, 0.6226, 0.836], ["O", 0.5592, 0.3277, 0.5546], ["Mg", 0.0769, 0.5507, 0.5041], ["Mg", 0.874, 0.16, 0.5623], ["Mg", 0.1896, 0.2548, 0.6243], ["Mg", 0.5697, 0.5895, 0.6574], ["Mg", 0.8662, 0.2317, 0.6339], ["Mg", 0.0595, 0.2852, 0.7959], ["O", 0.0567, 0.2456, 0.5119], ["N", 0.903, 0.1181, 0.6757], ["Ta", 0.745, 0.6723, 0.8628], ["O", 0.3709, 0.26, 0.6285], ["O", 0.7533, 0.1035, 0.962], ["Mg", 0.9697, 0.0106, 0.715], ["Mg", 0.0417, 0.8304, 0.6531], ["Mg", 0.6325, 0.263, 0.6022], ["Ta", 0.8307, 0.2515, 0.9412], ["Mg", 0.7994, 0.7049, 0.6087], ["Mg", 0.7012, 0.5787, 0.7346], ["Mg", 0.5119, 0.9812, 0.5903], ["Mg", 0.1308, 0.043, 0.7871], ["Mg", 0.5299, 0.9796, 0.6859], ["O", 0.4263, 0.882, 0.7171], ["O", 0.478, 0.1016, 0.5565], ["O", 0.0754, 0.6579, 0.458], ["Mg", 0.2711, 0.4332, 0.7146], ["N", 0.7799, 0.7075, 0.4902], ["N", 0.5879, 0.1312, 0.7204], ["Mg", 0.9929, 0.2404, 0.7016], ["O", 0.6493, 0.9324, 0.5005], ["N", 0.8779, 0.7164, 0.8348], ["Mg", 0.2232, 0.1247, 0.8685], ["Mg", 0.899, 0.6811, 0.6877], ["Mg", 0.6437, 0.0447, 0.771], ["Ta", 0.47, 0.1072, 0.8341], ["Mg", 0.4266, 0.7182, 0.5829], ["Mg", 0.2068, 0.3212, 0.5088], ["Mg", 0.9938, 0.1101, 0.4877], ["Ta", 0.2497, 0.0342, 0.4831], ["O", 0.9592, 0.6943, 0.6316], ["Mg", 0.257, 0.6795, 0.6329], ["Mg", 0.7921, 0.0065, 0.4923], ["Mg", 0.3271, 0.3749, 0.8053], ["N", 0.0454, 0.1488, 0.7487], ["Mg", 0.0327, 0.0777, 0.6329], ["Mg", 0.7645, 0.9835, 0.9129], ["Mg", 0.4645, 0.536, 0.7368], ["N", 0.1378, 0.3414, 0.68], ["O", 0.4801, 0.4604, 0.8993], ["N", 0.295, 0.2022, 0.4781], ["O", 0.4834, 0.9988, 0.7886], ["N", 0.5423, 0.6507, 0.5138], ["Mg", 0.1206, 0.679, 0.9058], ["Mg", 0.3935, 0.8705, 0.7724], ["Mg", 0.7638, 0.4886, 0.6315], ["Mg", 0.4073, 0.7298, 0.6939], ["Mg", 0.4618, 0.3647, 0.656], ["Mg", 0.6901, 0.3018, 0.5204], ["O", 0.9187, 0.0243, 0.53], ["O", 0.1186, 0.1663, 0.9842], ["O", 0.2078, 0.0246, 0.5356], ["Mg", 0.9064, 0.09, 0.784], ["O", 0.2286, 0.9218, 0.7664], ["Mg", 0.6739, 0.808, 0.5383], ["O", 0.9683, 0.9368, 0.6179], ["Mg", 0.8175, 0.3756, 0.7964], ["N", 0.5686, 0.1585, 0.4599], ["N", 0.0182, 0.2126, 0.5978], ["O", 0.1052, 0.788, 0.9503], ["O", 0.4295, 0.9871, 0.6394], ["O", 0.8791, 0.2185, 0.8178], ["O", 0.799, 0.7119, 0.7332], ["Mg", 0.6795, 0.7709, 0.6955], ["Mg", 0.2048, 0.4644, 0.8852], ["Mg", 0.9252, 0.4477, 0.8921], ["Mg", 0.0381, 0.9386, 0.9249], ["N", 0.3205, 0.711, 0.4956], ["Mg", 0.3184, 0.8417, 0.8579], ["Ta", 0.3891, 0.5677, 0.5066], ["O", 0.2486, 0.5867, 0.9339], ["Mg", 0.2737, 0.9174, 0.6259], ["O", 0.444, 0.5055, 0.7919], ["Mg", 0.7448, 0.0717, 0.6985], ["Ta", 0.6629, 0.5977, 0.4817], ["Mg", 0.1676, 0.7985, 0.7978], ["O", 0.2008, 0.0752, 0.6346], ["Mg", 0.1974, 0.2261, 0.7323], ["O", 0.4275, 0.6675, 0.6381], ["Mg", 0.8804, 0.838, 0.7556], ["O", 0.8025, 0.9992, 0.7506], ["O", 0.6362, 0.1077, 0.8233], ["O", 0.6217, 0.6075, 0.4293], ["Mg", 0.2017, 0.8237, 0.5356], ["O", 0.4434, 0.7418, 0.9572], ["O", 0.9037, 0.9166, 0.4544], ["Ta", 0.412, 0.3156, 0.9174], ["O", 0.2447, 0.294, 0.5653], ["O", 0.3023, 0.9534, 0.9557], ["Mg", 0.9197, 0.3253, 0.4946], ["Mg", 0.9372, 0.8904, 0.5651], ["N", 0.2609, 0.2966, 0.9003], ["N", 0.3937, 0.2134, 0.8038], ["Mg", 0.4652, 0.8194, 0.5024], ["O", 0.6189, 0.6145, 0.8367], ["O", 0.9907, 0.52, 0.5517], ["Mg", 0.1291, 0.1613, 0.5568], ["Ta", 0.9727, 0.8529, 0.8448], ["O", 0.109, 0.1567, 0.8295], ["N", 0.2129, 0.808, 0.6722], ["Mg", 0.7901, 0.9764, 0.6234], ["N", 0.4392, 0.46, 0.4671], ["Mg", 0.4328, 0.1317, 0.7499], ["O", 0.6875, 0.9263, 0.6714], ["N", 0.1229, 0.8026, 0.8596], ["Mg", 0.2787, 0.7929, 0.9604], ["Mg", 0.7313, 0.2175, 0.8462], ["O", 0.4704, 0.1795, 0.9528], ["Mg", 0.5978, 0.3089, 0.7265], ["O", 0.702, 0.7791, 0.9015], ["Mg", 0.7654, 0.7427, 0.9547], ["N", 0.194, 0.3811, 0.7649], ["O", 0.652, 0.6432, 0.9766], ["O", 0.2986, 0.6015, 0.7249], ["N", 0.7468, 0.1391, 0.6026], ["N", 0.3617, 0.0143, 0.8659], ["Mg", 0.9771, 0.3718, 0.5798], ["O", 0.5138, 0.8412, 0.56], ["N", 0.1143, 0.0783, 0.4461], ["O", 0.4367, 0.3874, 0.7103], ["O", 0.9685, 0.4472, 0.8], ["O", 0.7189, 0.4532, 0.4975], ["Mg", 0.0628, 0.4971, 0.7558], ["O", 0.1118, 0.6507, 0.778], ["O", 0.2298, 0.4871, 0.5169], ["O", 0.4058, 0.5429, 0.5643], ["N", 0.9183, 0.4112, 0.639], ["O", 0.3073, 0.1128, 0.7131], ["O", 0.2693, 0.788, 0.587], ["O", 0.8412, 0.3317, 0.5464], ["Mg", 0.004, 0.7994, 0.4849], ["O", 0.3343, 0.747, 0.8067], ["N", 0.6929, 0.4218, 0.757], ["Mg", 0.0187, 0.592, 0.826], ["Mg", 0.4119, 0.6063, 0.9208], ["O", 0.0343, 0.5726, 0.703], ["N", 0.3885, 0.3742, 0.9711], ["N", 0.3995, 0.9665, 0.4725], ["O", 0.053, 0.5446, 0.881], ["N", 0.1584, 0.535, 0.6178], ["O", 0.9788, 0.8406, 0.7069], ["Mg", 0.0422, 0.644, 0.5849], ["O", 0.0976, 0.081, 0.905], ["Mg", 0.6508, 0.4365, 0.8921], ["O", 0.0392, 0.7692, 0.5423], ["Mg", 0.4453, 0.2832, 0.4659], ["O", 0.1604, 0.8795, 0.4804], ["Mg", 0.1524, 0.7005, 0.7164], ["O", 0.7341, 0.5703, 0.5797], ["Mg", 0.5735, 0.4862, 0.5752], ["Mg", 0.5352, 0.8194, 0.9125], ["Mg", 0.2678, 0.9414, 0.7107], ["O", 0.5818, 0.9768, 0.9189], ["N", 0.5583, 0.6534, 0.7119], ["Mg", 0.9768, 0.156, 0.8679], ["O", 0.8944, 0.2925, 0.9897], ["Mg", 0.5333, 0.052, 0.5075], ["O", 0.7788, 0.8456, 0.5811], ["O", 0.9101, 0.9511, 0.8833], ["Mg", 0.2562, 0.4646, 0.5744], ["N", 0.9908, 0.9259, 0.7968], ["O", 0.9714, 0.4605, 0.4709], ["Mg", 0.4076, 0.2404, 0.5704], ["O", 0.7682, 0.152, 0.8953], ["N", 0.9611, 0.2903, 0.9091], ["N", 0.8783, 0.8707, 0.965], ["Ta", 0.0588, 0.4712, 0.6578], ["Mg", 0.4159, 0.0306, 0.9241], ["O", 0.5107, 0.215, 0.883]]}, "definitions": "The barrier for holes is the channel's valence edge less the insulator's, and that for electrons is the insulator's conduction edge less the channel's. By our own rule, the glass's valence edge passes over one filled level for every 20 anions, which in oxides usually puts it 0.2 to 0.7 eV under the highest, and with nitrogen can put it further. Its conduction edge passes over up to as many empty levels that are spread over fewer than ten atoms.", "run_times": ["r²SCAN and HSE06 on the channel's crystal in our DFT code (8 atoms): 279 s on 16 vCPUs (AMD EPYC).", "melt, quench and vibrations of the glass with PET-MAD, 6 runs (140 atoms): 1,659 to 4,506 s each on 4 vCPUs (AMD EPYC, Intel Xeon).", "r²SCAN relaxation of the glass in our DFT code, 6 runs (140 atoms): 149 to 463 s each on 16 vCPUs (AMD EPYC, Intel Xeon).", "levels of the glass in our DFT code, once with HSE06 and twice with dielectric-dependent PBE0, 6 runs (140 atoms): 396 to 1,969 s each on 16 vCPUs (AMD EPYC, Intel Xeon).", "melt and quench of the insulator on the channel with PET-MAD, 10 runs (280 atoms): 936 to 1,945 s each on 16 vCPUs (AMD EPYC, Intel Xeon).", "r²SCAN relaxation of the stack in our DFT code, 10 runs (280 atoms): 390 to 1,287 s each on 16 vCPUs (AMD EPYC, Intel Xeon)."]}